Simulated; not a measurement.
{"fragment": "H", "formula": "H", "face": "NiAl(100)", "about": "Part of a network of reactions for the thermal atomic layer deposition of NiAl on itself. The slab was cut from the crystal at rev-vdW-DF2's lattice (a = 2.881 Å), and is 8.6 Å thick, with its lowest 57% of atoms held and Al outermost. In rev-vdW-DF2 its surface energy is 26% above that of the lowest face that was tried, (110), at chemical potentials midway between those of the film's equilibria with its two neighbouring solids. In rev-vdW-DF2's tests of this slab with Cl, CO and an adatom, a finer k-mesh than the energies' moved an energy of adsorption by up to 0.02 eV (1.4%), a wider cell (where the site was the same) by 0.007 eV (0.4%), and more held layers by 0.03 eV (1.9%), where the percentages are of those energies' mean size.", "method": "Plane-wave PAW DFT. rev-vdW-DF2 made the structures and vibrations, from starts that learned potentials proposed, and r²SCAN+rVV10, optB88-vdW and RPBE are single points on those structures. optB88-vdW is close kin to rev-vdW-DF2, so their agreement shows little, and RPBE has no dispersion, so it binds large fragments too weakly. A star marks what is adsorbed. Each fragment is alone in its cell on a clean face, where a film that grows is crowded and rough. Energies are electronic, with no zero-point energy unless they say so. The slab is Al48Ni36, with its lowest 48 atoms held, in a cell of 1.00 nm² by 22.5 Å, with a dipole correction. Its k-mesh is 2×2 shifted for structures and 3×3 shifted for energies, which are extrapolated from a Gaussian smearing of 0.2 eV. Each energy had a search for lower electronic states. rev-vdW-DF2's also tested for a magnet, and the other methods have spin only where it found one. Free molecules and solids were relaxed in rev-vdW-DF2 too, in cells and meshes of their own, and each method has one cutoff for them and the slab. Atoms count as bonded within 1.22 times the sum of their covalent radii plus 0.1 Å, and hollows of different stacking aren't told apart. Wavenumbers are with the slab held still, so by the reduced mass the stretch of a bond to one of its atoms is too low, by up to about half where that atom is much the lighter.", "search": "The learned potential PET-MAD relaxed 32 starts, which were made by docking it at random sites. Another learned potential relaxed 48 more starts. DFT relaxed 2 of the proposed structures.", "known_errors": ["Against 9 binding energies of H, O and small molecules on Ru, Rh and Ir, derived from measurements, the mean absolute error was 0.33 eV (29% of the mean size) in rev-vdW-DF2, 0.49 (43%) in r²SCAN+rVV10, 0.33 (29%) in optB88-vdW and 0.29 (25%) in RPBE. In rev-vdW-DF2, all of them were too strong. RPBE's error is mostly that of NH₃ and two alkanes, which it binds too weakly or not at all. In rev-vdW-DF2, 7 differences between them of over 0.2 eV (0.61 on average) were 25% off, and 100% had the right sign. So rev-vdW-DF2 missed our pass mark (0.2 eV and 25%, with differences under 50% off and 85% right in sign). Trends between faces are barely tested. No measured case had a halogen, a precursor or a large ligand, or was on Mo or a compound.", "A random 75 early fragments were searched again, about three times as hard and from another seed. In rev-vdW-DF2 that found a state over 0.1 eV lower (3% of a mean formation energy) in 6 of them, by at most 0.8 eV. The larger ones among them had had about 50 to 65 starts on PET-MAD, where later ones have 112."], "formation_energy_eV": {"reaction": "0.5 H2(g) → H*", "rev-vdW-DF2": -0.52, "r²SCAN+rVV10": -0.58, "optB88-vdW": -0.56, "RPBE": -0.42, "range": "0.16 eV, 31% of their mean size (0.06 eV without RPBE)", "signs": "agree"}, "in_rev-vdW-DF2": {"bonded": "H to 1 Al", "bonds_to_the_slab_Å": {"H1–Al(s)": [1.6]}, "bader_charge_e": -0.72, "work_function_eV": {"clean": 4.22, "with_it": 4.37}, "largest_move_of_a_slab_atom_Å": 0.19, "wavenumbers_cm-1": "434 438 1761", "poses_and_their_eV_above_it_on_the_structures_mesh": [["H to 1 Al", 0.0], ["H to 2 Al", 0.17]], "structure_Å": "H1 0.00 0.00 1.79; Al(s) 0.00 0.00 0.19"}, "run_times": ["a search for a fragment's poses with the learned potential PET-MAD (85 atoms): 66 s on 16 vCPUs (Intel Xeon).", "relaxations with a learned potential, and not DFT (85 atoms): 4 s on one shared H100.", "rev-vdW-DF2 relaxation of a slab, 3 runs (84 to 85 atoms): 36 to 53 s each on 16 vCPUs (AMD EPYC, Intel Xeon).", "rev-vdW-DF2 single point on a slab, with a search for lower electronic states, 3 runs (84 to 85 atoms): 33 to 265 s each on 16 vCPUs (AMD EPYC, Intel Xeon).", "r²SCAN+rVV10 single point on a slab, with a search for lower electronic states, 2 runs (84 to 85 atoms): 106 to 131 s each on 16 vCPUs (AMD EPYC).", "optB88-vdW single point on a slab, with a search for lower electronic states, 2 runs (84 to 85 atoms): 35 to 44 s each on 16 vCPUs (AMD EPYC).", "RPBE single point on a slab, with a search for lower electronic states, 2 runs (84 to 85 atoms): 25 to 30 s each on 16 vCPUs (AMD EPYC).", "rev-vdW-DF2 force constants of an adsorbate by finite differences in the DFT code (85 atoms): 47 s on 16 vCPUs (AMD EPYC)."]}